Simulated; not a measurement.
{"formula": "Rb3AuGe4", "space_group": "Pmmn", "property": "spin–orbit splittings at the band edges", "method": {"name": "r²SCAN with spin–orbit coupling", "program": "dft", "known_error": "In our tests on 11 semiconductors with no atom heavier than tellurium, r²SCAN's split-off energies were typically 5% under the measured ones (in Carrier and Wei, arXiv:cond-mat/0403409), while its gaps are usually too narrow, and its spin splittings have had only one test against measurement (Sakano et al., arXiv:1205.3005)."}, "notes": ["The bands, and so the gap, were made self-consistent with spin–orbit coupling, with no atom moved.", "The crystal has an inversion, which with time reversal keeps every level twofold, so no band's spins are split.", "Coordinates of k are in the reciprocal axes of the conventional cell.", "The remaining notes are on the crystal's structure and ground state.", "In an intermetallic compound, boride, carbide or silicide of a transition metal, the gap in r²SCAN can be too wide as well as too narrow."], "values": {"r²SCAN_gap_without_the_coupling_eV": 1.07, "r²SCAN_gap_with_the_coupling_eV": 0.98, "valence_top_at": "near k = (0.08, 0, 0)", "conduction_bottom_at": "zone-boundary point k = (0.5, 0.5, 0)", "valence_spin_splitting_meV": 0, "valence_spin_splitting_coefficient_α_eV_Å": 0, "conduction_spin_splitting_meV": 0, "conduction_spin_splitting_coefficient_α_eV_Å": 0}, "structure": {"origin_choice": 2, "cell": {"a": 6.943, "b": 12.505, "c": 6.136}, "sites": [["Rb", "2a", 0.25, 0.25, 0.0705], ["Rb", "4e", 0.25, 0.0149, 0.6661], ["Au", "2b", 0.25, 0.75, 0.8096], ["Ge", "4e", 0.25, 0.6404, 0.1724], ["Ge", "4f", 0.5543, 0.25, 0.5576]], "relaxed_in": "r²SCAN", "starting_structure": "a measured one from the Crystallography Open Database"}, "ground_state": {"method": "r²SCAN", "program": "dft", "energy_above_hull_meV_per_atom": 0, "magnetic_order": "none"}, "notes_on_the_results": {"notes": ["Without the coupling, neither edge is a threefold level that lies clear of the other bands, so no split-off energy is given."]}, "run_times": {"this_property": ["r²SCAN+SOC single point with band energies (16 atoms, 18 k-points, with a search for the band edges over many further k-points): 27 s on 16 vCPUs (AMD EPYC)."]}}